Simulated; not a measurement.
{"formula": "Gd2SiO4Te", "space_group": "Pbcm", "property": "effective masses", "method": {"name": "r²SCAN without spin–orbit coupling or phonons, as the bare bands' conductivity masses, averaged over each edge's carriers at 300 K", "program": "The DFT code and BoltzTraP2 26.3.1"}, "notes": ["A carrier's mass is the harmonic mean over directions.", "The distance to the next band is the least at one k-point, among the states within 0.1 eV of the edge.", "Spin–orbit coupling on its heavy atoms can change the masses markedly.", "The moments are held in their order, which a real crystal may have lost at 300 K. Another order, even of nearly the same energy, can halve or double a heavy mass.", "Values are capped at 50 mₑ. A heavier mass is only rough, and the interpolation's noise can make it far too light.", "Coordinates of k are in the reciprocal axes of the conventional cell.", "The remaining notes are on the crystal's structure and ground state.", "The gap in r²SCAN is typically 20 to 30% too narrow, by our tests.", "With spin–orbit coupling a gap in r²SCAN is usually too narrow, so it needn't be nearer the real one than the gap without.", "r²SCAN can choose the wrong magnetic order, or give one to a crystal that really has none."], "caution": "Some of these results are doubtful; see the notes after them.", "values": {"electron_mass_mₑ": "over 50", "electron_masses_by_direction_mₑ": {"along a": "over 50", "along c": "over 50", "along b": "over 50"}, "electron_density_of_states_mass_mₑ": "over 50", "conduction_bottom_at": "near k = (0, 0.5, 0.27)", "distance_to_the_next_conduction_band_of_its_spin_eV": 0.0, "hole_mass_mₑ": 0.98, "hole_masses_by_direction_mₑ": {"along b": 0.35, "along a": 7.0, "along c": 32}, "hole_density_of_states_mass_mₑ": 4.0, "effective_density_of_valence_states_at_300_K_per_cm3": 2e+20, "valence_top_at": "Γ", "distance_to_the_next_valence_band_of_its_spin_eV": 0.0}, "structure": {"cell": {"a": 6.189, "b": 7.077, "c": 11.11}, "sites": [["Gd", "4c", 0.1109, 0.25, 0], ["Gd", "4d", 0.3889, 0.5345, 0.25], ["Si", "4c", 0.6127, 0.25, 0], ["O", "8e", 0.2296, 0.5736, 0.034], ["O", "8e", 0.4483, 0.2342, 0.6164], ["Te", "4d", 0.0943, 0.911, 0.25]], "relaxed_in": "r²SCAN", "starting_structure": "a measured one from the Crystallography Open Database"}, "ground_state": {"method": "r²SCAN", "program": "dft", "energy_above_hull_meV_per_atom": 0, "magnetic_order": "antiferromagnetic"}, "notes_on_the_results": {"notes": ["The conduction band comes within 0.02 eV of its bottom at Γ too.", "Electrons, whose edge lies at a point near k = (0, 0.5, 0.27): 200 mₑ along a, 210 along c and 260 along b, with a harmonic mean of 220. Their band comes within 0.02 eV of that edge at Γ, where the gap counts as direct. Their density-of-states mass, with all bands and valleys, is 54 mₑ. At the edge's own wavevector, the next band of its spin lies 0.01 eV higher. Among the states within 0.1 eV of the edge, that vertical distance falls to zero.", "The conduction bottom is probably gadolinium's empty 4f level, as it chiefly was in 161 of the 162 similar crystals with such heavy electrons whose edges we analysed. The electrons' masses then depend strongly on where that level falls, and in one repeat a second code's was nearly three times as heavy.", "The interpolation failed our checks on a uniform k-mesh of 120 points, so these masses are from one of 320, with any finer points near the band edges.", "The remaining notes are on the crystal's structure and ground state.", "The ground state's band edges weren't searched for again with spin–orbit coupling, so its gap with that may be too wide."], "on_the_method": {"known_error": "We have no test on magnets or on bands as narrow as its electrons', whose masses depend strongly on the functional, and whose real carriers often hop as small polarons."}}, "run_times": {"this_property": ["r²SCAN single point with band energies, 22 runs (32 atoms, 90 k-points, spin-polarised): from 50 s (bands at 1 k-point) to 5.5 min (bands at 245 k-points) on 16 vCPUs (AMD EPYC), summing to 84 min.", "BoltzTraP2, band interpolation and Boltzmann transport (32 atoms, 60 bands, 615 irreducible k-points): 28 s on 4 vCPUs (AMD EPYC).", "BoltzTraP2, band interpolation and Boltzmann transport (32 atoms, 60 bands, 1,737 irreducible k-points): 3.0 min on 32 vCPUs (AMD EPYC).", "Together these used 24 vCPU-hours."]}}